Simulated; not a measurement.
{"material": "Immm Ti₃B₄(001) on P6₄22 TaSi₂(10-10)", "family": "joints between two conductors", "design": {"substrate": "TaSi2", "film": "Ti3B4", "fit": 1}, "method": "One abrupt interface between two stoichiometric slabs in vacuum, at 0 K, with the film strained to the substrate. Indices are on the axes of each space group's standard setting. Each crystal was relaxed beforehand in r²SCAN+rVV10 in VASP. The learned potential PET-MAD ranked its faces and endings, and with D3 chose the arrangement, and but for magnetic metals and some other magnets set the film's thinning and inner displacements and each slab's far face, which DFT holds as they are. r²SCAN+rVV10 in our DFT code (PAW, 480 eV, dipole correction) relaxed up to 6 Å on each side of the interface, and the same atoms of each slab alone, for up to three pairs of endings. The values are those of the pair with the highest work of separation less the cost of its two cuts, which is the potential's less what the bare slabs gain in DFT.", "check_against_measurements": {"summary": "The works were compared with published values for 30 pairs. The 6 pairs of solid elements, whose values rest on estimated surface energies, were 0.27 J/m² off (root mean square), but the 24 of a metal on a carbide, nitride or boride, mostly measured as liquid drops and then raised by 28% (the median by which the solid metals' calculated surface energies exceed their liquids' measured surface tensions), were 1.3 J/m² too high on average, and their differences hardly beat predicting none (1.15 against 1.26 J/m²). The work functions of 41 faces, nearly all of elements, were 0.31 eV off, and 0.11 eV too low on average. Works between other compounds, and the distance, are unchecked. About a fifth of the library was added after this comparison: most of its magnets, ordered alloys and semimetals, every crystal of over 24 atoms, and those with Pr, Nd or a noble gas.", "properties": {"work of separation": {"bar": "missed, with an error in a change of 1.18 J/m², against a bar of 0.45 and 1.44 for predicting no change", "least_change_taken_as_resolved": "1.45 J/m²"}, "contact potential": {"bar": "missed, with an error in a change of 0.41 eV, against a bar of 0.30 and 0.82 for predicting no change", "least_change_taken_as_resolved": "0.45 eV"}}}, "warnings": ["Nothing tests how far the two crystals would react in time, or whether this interface could be grown. Other faces, endings or oxygen contents can give very different values."], "substrate": {"formula": "TaSi2", "space_group": "P6_422", "lattice_lengths_A": [4.767, 4.767, 6.553], "face": "(10-10)", "cells_in_the_ending": 1, "outer_planes_before_relaxing": "Si₂, Si at 0.7 Å, Ta₂ at 1.4 Å, Si at 2.2 Å", "on_the_relaxed_bare_face": "each element's outermost atom lies at a depth of 0.0 Å for Si and 1.2 Å for Ta", "bare_work_function_eV": 4.47}, "film": {"formula": "Ti3B4", "space_group": "Immm", "lattice_lengths_A": [3.033, 3.254, 13.715], "face": "(001)", "cells_in_the_ending": 1, "outer_planes_before_relaxing": "Ti, B at 0.7 Å, B at 1.7 Å, Ti at 2.5 Å", "on_the_relaxed_bare_face": "each element's outermost atom lies at a depth of 0.0 Å for Ti and 0.7 Å for B", "note": "The lattice lengths are the unstrained crystal's, and the bare levels the strained film's.", "bare_work_function_eV": 3.66}, "fit": "6 cells of Ti₃B₄(001) on 2 of TaSi₂(10-10), with [010] along [0001], in 62.5 Å² and 138 atoms; the film is strained by +4.8% and +0.7% in the plane and −0.4% along its normal", "values": {"work_of_separation_J_per_m2": 3.69, "shortest_distance_across_A": 2.12, "contact_potential_eV": -0.82}, "standard_errors": {"work_of_separation_J_per_m2": 0.06, "contact_potential_eV": 0.32, "shortest_distance_across_A": 0.05}, "definitions": {"work_of_separation_J_per_m2": "The energy to part the interface into two relaxed slabs, with the film still strained.", "shortest_distance_across_A": "The shortest distance between an atom of the substrate and one of the film.", "contact_potential_eV": "The film's work function less the substrate's, on the bare faces that join.", "standard_errors": "Rough allowances for tied endings, a field in a slab, charge in r²SCAN's bands or a semimetal's gap on the k-mesh. They aren't statistical, and leave out the method's own error."}, "search": ["the learned potential PET-MAD, with D3's dispersion, relaxed 32 placings of 2 pairs of endings, and has a work of separation of 4.22 J/m² for this one", "TaSi₂ ends, before relaxing and in one cell of its face, in Si₂, Si at 0.7 Å, Ta₂ at 1.4 Å, Si at 2.2 Å", "Ti₃B₄ ends, before relaxing and in one cell of its face, in Ti, B at 0.7 Å, B at 1.7 Å, Ti at 2.5 Å"], "other_endings": ["in the same DFT with TaSi₂ ending in Ta, Si₂ at 0.7 Å, Si at 1.3 Å, Ta₂ at 2.1 Å, which ranks 0.12 J/m² behind: contact potential −0.18 eV and work of separation 3.58 J/m², with a bare work function of 3.84 eV for TaSi₂ and B–Si nearest across (its joined cell's furthest atom, of Si, moved 1.46 Å; less sure, for a rearranged joined cell)", "another pair of endings ties with the first, in this ranking or in the potential's alone, so its values could have come first"], "bonding": "shortest distance across 2.12 Å (B–Si, the film's atom first); contacts within 1.17 times their covalent radii and 0.7 Å of both atoms' shortest: B–Si 4.8 per nm² at 2.12–2.21 Å, Ti–Si 24.0 per nm² at 2.37–2.84 Å, Ti–Ta 1.6 per nm² at 3.11 Å", "structure": {"cell_A": [[0.0, 6.553, 0.0], [-9.534, 0.0, 0.0], [0.0, 0.0, 38.4]], "symbols": "Ta Si Si Si Ta Ta Si Si Si Ta Si Si Si Ta Ta Si Si Si Ta Si Si Si Ta Ta Si Si Si Ta Si Si Si Ta Ta Si Si Si Ta Si Si Si Ta Ta Si Si Si Ta Si Si Si Ta Ta Si Si Si Ti B B Ti B B Ti Ti B B Ti B B Ti Ti B B Ti B B Ti Ti B B Ti B B Ti Ti B B Ti B B Ti Ti B B Ti B B Ti Ti B B Ti B B Ti Ti B B Ti B B Ti Ti B B Ti B B Ti Ti B B Ti B B Ti Ti B B Ti B B Ti Ti B B Ti B B Ti", "substrate_atoms": 54, "positions_from_the_learned_potential_A": [[-2.38, 4.37, 6.94], [-1.28, 0.06, 7.25], [-3.47, 2.12, 7.26], [-9.53, 4.37, 7.9], [-3.57, 6.54, 8.7], [-1.2, 2.2, 8.71], [-2.38, 4.37, 9.53], [-3.54, 2.19, 10.08], [-1.23, 6.55, 10.07], [-4.77, 4.37, 10.79], [-3.52, 0.0, 11.41], [-1.25, 2.18, 11.41], [-2.38, 4.37, 12.05], [-1.19, 0.0, 12.81], [-3.58, 2.18, 12.81], [-4.78, 4.36, 13.57], [-1.12, 2.22, 14.14], [-3.65, 6.54, 14.22], [-2.4, 4.35, 14.82], [-1.17, 0.07, 15.36], [-3.66, 2.18, 15.51], [-0.02, 4.39, 16.07], [-3.63, 0.04, 16.93], [-1.18, 2.17, 16.78], [-2.54, 4.32, 17.46], [-3.11, 2.3, 18.37], [-1.12, 6.12, 17.74], [-7.15, 4.37, 6.94], [-6.05, 0.06, 7.25], [-8.24, 2.12, 7.26], [-4.77, 4.37, 7.9], [-8.33, 6.54, 8.7], [-5.97, 2.2, 8.71], [-7.15, 4.37, 9.53], [-8.3, 2.19, 10.08], [-6.0, 6.55, 10.07], [-0.0, 4.37, 10.79], [-8.28, 0.0, 11.41], [-6.02, 2.18, 11.41], [-7.15, 4.37, 12.05], [-5.96, 0.0, 12.81], [-8.34, 2.18, 12.81], [-9.53, 4.38, 13.53], [-5.91, 2.18, 14.24], [-8.39, 0.01, 14.22], [-7.16, 4.37, 14.83], [-5.9, 0.02, 15.52], [-8.38, 2.18, 15.51], [-4.79, 4.33, 16.19], [-8.3, 0.07, 16.96], [-5.9, 2.07, 17.12], [-7.23, 4.28, 17.3], [-8.81, 2.52, 18.37], [-5.93, 6.14, 18.32], [-9.09, 5.89, 31.46], [-1.14, 0.97, 30.81], [-2.73, 4.25, 29.88], [-1.14, 5.89, 29.02], [-2.73, 4.25, 28.12], [-1.14, 4.25, 27.21], [-2.73, 5.89, 26.5], [-1.14, 0.97, 24.73], [-9.09, 5.88, 24.02], [-1.14, 5.88, 23.1], [-9.09, 4.25, 22.21], [-1.14, 5.88, 21.33], [-2.73, 5.88, 20.52], [-1.1, 4.25, 19.63], [-9.09, 2.61, 31.46], [-1.14, 4.25, 30.81], [-2.73, 0.97, 29.88], [-1.14, 2.61, 29.02], [-2.73, 0.97, 28.12], [-1.14, 0.97, 27.21], [-2.73, 2.61, 26.5], [-1.14, 4.25, 24.73], [-9.09, 2.61, 24.01], [-1.14, 2.61, 23.08], [-9.08, 0.97, 22.23], [-1.15, 2.61, 21.31], [-2.76, 2.59, 20.45], [-1.12, 0.98, 19.69], [-2.73, 5.89, 31.46], [-4.32, 0.97, 30.81], [-5.91, 4.25, 29.88], [-4.32, 5.89, 29.02], [-5.91, 4.25, 28.12], [-4.32, 4.25, 27.21], [-5.9, 5.89, 26.5], [-4.31, 0.97, 24.73], [-2.73, 5.88, 24.01], [-4.32, 5.87, 23.11], [-2.73, 4.24, 22.2], [-4.3, 5.85, 21.34], [-5.91, 5.89, 20.47], [-4.34, 4.28, 19.52], [-2.73, 2.61, 31.46], [-4.32, 4.25, 30.81], [-5.91, 0.97, 29.88], [-4.32, 2.61, 29.02], [-5.91, 0.97, 28.12], [-4.32, 0.97, 27.21], [-5.9, 2.61, 26.5], [-4.31, 4.25, 24.73], [-2.73, 2.61, 24.0], [-4.32, 2.62, 23.1], [-2.74, 0.97, 22.22], [-4.33, 2.64, 21.33], [-5.91, 2.62, 20.49], [-4.4, 0.94, 19.79], [-5.91, 5.89, 31.46], [-7.5, 0.97, 30.81], [-9.08, 4.25, 29.88], [-7.5, 5.89, 29.02], [-9.08, 4.25, 28.12], [-7.49, 4.25, 27.21], [-9.08, 5.89, 26.5], [-7.49, 0.97, 24.73], [-5.9, 5.88, 24.02], [-7.49, 5.88, 23.12], [-5.9, 4.25, 22.22], [-7.5, 5.89, 21.36], [-9.07, 5.89, 20.53], [-7.46, 4.28, 19.71], [-5.91, 2.61, 31.46], [-7.5, 4.25, 30.81], [-9.08, 0.97, 29.88], [-7.5, 2.61, 29.02], [-9.08, 0.97, 28.12], [-7.49, 0.97, 27.21], [-9.08, 2.61, 26.5], [-7.49, 4.25, 24.73], [-5.9, 2.62, 24.02], [-7.49, 2.62, 23.11], [-5.9, 0.97, 22.24], [-7.48, 2.63, 21.36], [-9.06, 2.61, 20.47], [-7.45, 0.98, 19.78]], "relaxed_positions_A": [[-2.38, 4.37, 6.94], [-1.28, 0.06, 7.25], [-3.47, 2.12, 7.26], [-9.53, 4.37, 7.9], [-3.57, 6.54, 8.7], [-1.2, 2.2, 8.71], [-2.38, 4.37, 9.53], [-3.54, 2.19, 10.08], [-1.23, 6.55, 10.07], [-4.77, 4.37, 10.79], [-3.52, 0.0, 11.41], [-1.25, 2.18, 11.41], [-2.38, 4.37, 12.05], [-1.19, 0.0, 12.81], [-3.58, 2.18, 12.81], [-4.77, 4.37, 13.57], [-1.13, 2.21, 14.17], [-3.64, 6.56, 14.25], [-2.39, 4.36, 14.84], [-1.13, 0.02, 15.42], [-3.66, 2.19, 15.56], [-0.02, 4.39, 16.13], [-3.59, 0.04, 16.98], [-1.2, 2.16, 16.82], [-2.54, 4.33, 17.5], [-3.09, 2.31, 18.46], [-1.13, 6.12, 17.86], [-7.15, 4.37, 6.94], [-6.05, 0.06, 7.25], [-8.24, 2.12, 7.26], [-4.77, 4.37, 7.9], [-8.33, 6.54, 8.7], [-5.97, 2.2, 8.71], [-7.15, 4.37, 9.53], [-8.3, 2.19, 10.08], [-6.0, 6.55, 10.07], [-0.0, 4.37, 10.79], [-8.28, 0.0, 11.41], [-6.02, 2.18, 11.41], [-7.15, 4.37, 12.05], [-5.96, 0.0, 12.81], [-8.34, 2.18, 12.81], [-9.53, 4.38, 13.55], [-5.9, 2.17, 14.27], [-8.38, 0.01, 14.24], [-7.14, 4.37, 14.84], [-5.89, 0.0, 15.57], [-8.38, 2.19, 15.55], [-4.78, 4.36, 16.18], [-8.31, 0.07, 17.02], [-5.92, 2.1, 17.13], [-7.19, 4.31, 17.37], [-8.81, 2.48, 18.43], [-5.92, 6.16, 18.37], [-9.1, 5.88, 31.54], [-1.15, 0.96, 30.9], [-2.74, 4.24, 29.96], [-1.15, 5.88, 29.1], [-2.74, 4.24, 28.21], [-1.15, 4.24, 27.3], [-2.74, 5.88, 26.58], [-1.15, 0.96, 24.82], [-9.09, 5.87, 24.11], [-1.15, 5.87, 23.18], [-9.09, 4.24, 22.29], [-1.15, 5.86, 21.41], [-2.74, 5.87, 20.57], [-1.12, 4.22, 19.72], [-9.1, 2.6, 31.54], [-1.15, 4.24, 30.9], [-2.74, 0.96, 29.96], [-1.15, 2.6, 29.1], [-2.74, 0.96, 28.21], [-1.15, 0.96, 27.3], [-2.74, 2.6, 26.58], [-1.15, 4.24, 24.82], [-9.1, 2.6, 24.1], [-1.15, 2.6, 23.17], [-9.09, 0.95, 22.31], [-1.15, 2.6, 21.4], [-2.76, 2.6, 20.53], [-1.12, 0.97, 19.78], [-2.74, 5.88, 31.54], [-4.33, 0.96, 30.9], [-5.92, 4.24, 29.96], [-4.33, 5.88, 29.1], [-5.92, 4.24, 28.21], [-4.33, 4.24, 27.3], [-5.92, 5.88, 26.58], [-4.33, 0.96, 24.82], [-2.74, 5.87, 24.1], [-4.33, 5.86, 23.18], [-2.74, 4.24, 22.27], [-4.32, 5.84, 21.42], [-5.92, 5.87, 20.56], [-4.35, 4.27, 19.63], [-2.74, 2.6, 31.54], [-4.33, 4.24, 30.9], [-5.92, 0.96, 29.96], [-4.33, 2.6, 29.1], [-5.92, 0.96, 28.21], [-4.33, 0.96, 27.3], [-5.92, 2.6, 26.58], [-4.33, 4.24, 24.82], [-2.73, 2.6, 24.09], [-4.32, 2.61, 23.18], [-2.75, 0.95, 22.29], [-4.33, 2.63, 21.42], [-5.91, 2.61, 20.59], [-4.42, 0.95, 19.87], [-5.92, 5.88, 31.54], [-7.51, 0.96, 30.9], [-9.1, 4.24, 29.96], [-7.51, 5.88, 29.1], [-9.1, 4.24, 28.21], [-7.51, 4.24, 27.3], [-9.09, 5.88, 26.58], [-7.5, 0.96, 24.82], [-5.91, 5.87, 24.11], [-7.5, 5.87, 23.2], [-5.91, 4.24, 22.29], [-7.51, 5.88, 21.44], [-9.09, 5.87, 20.61], [-7.48, 4.26, 19.79], [-5.92, 2.6, 31.54], [-7.51, 4.24, 30.9], [-9.1, 0.96, 29.96], [-7.51, 2.6, 29.1], [-9.1, 0.96, 28.21], [-7.51, 0.96, 27.3], [-9.09, 2.6, 26.58], [-7.5, 4.24, 24.82], [-5.91, 2.61, 24.11], [-7.51, 2.61, 23.19], [-5.91, 0.96, 22.31], [-7.5, 2.61, 21.44], [-9.06, 2.6, 20.54], [-7.45, 0.97, 19.87]], "largest_force_eV_per_A": 0.031}, "run_times": ["structure search with the learned potential PET-MAD and D3 (138 atoms): 162 s on 16 vCPUs (Intel Xeon).", "r²SCAN+rVV10 relaxation of a slab in our DFT code, 5 runs (54 to 138 atoms): 104 to 1,072 s each on 16 vCPUs (Intel Xeon).", "r²SCAN+rVV10 single point of a slab in our DFT code, 5 runs (54 to 138 atoms): 67 to 440 s each on 16 vCPUs (Intel Xeon)."]}